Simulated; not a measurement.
{"formula": "Tl3VSe4", "space_group": "I-43m", "property": "infrared spectrum", "method": {"name": "r²SCAN+rVV10, from the harmonic vibrations at Γ and the Born charges, with the response to a field in r²SCAN", "program": "dft", "known_error": "In our tests of r²SCAN on 200 measured infrared and Raman lines of 41 crystals, half of the frequencies were within 1.6% and nine in ten within 7%, soft ones worst, but no intensity was compared with a measurement."}, "notes": ["By symmetry, the optical modes are A1 + E, seen in Raman spectra alone; 4T2, seen in both Raman and infrared spectra; and 2T1, seen in neither.", "Only a few kinds of bond are examined in naming a mode's motion, so it may also stretch others.", "The lines are at their harmonic, transverse frequencies. Stability away from Γ wasn't calculated. Intensities are areas, averaged over directions and for a mole of the formula as it's written. A relative one has the largest as 100, and is null where symmetry forbids the line. Only the main shares of the kinetic energy are given.", "The values leave out spin–orbit coupling.", "The remaining notes are on the crystal's structure and ground state.", "The gap in r²SCAN+rVV10 is typically 20 to 30% too narrow, by our tests."], "values": {"infrared_active_lines": 4, "strongest_line_cm-1": 66, "its_intensity_km_per_mol": 693, "total_intensity_km_per_mol": 1084, "highest_polar_longitudinal_frequency_cm-1": 381, "lines": [{"frequency_cm-1": 31, "symmetry": "T1", "relative_intensity": null, "raman_active": false, "kinetic_energy": "Tl 79%, Se 21%"}, {"frequency_cm-1": 35, "symmetry": "T2", "relative_intensity": 0, "raman_active": true, "kinetic_energy": "Tl 90%"}, {"frequency_cm-1": 66, "symmetry": "T2", "relative_intensity": 100, "raman_active": true, "kinetic_energy": "Tl 46%, Se 45%"}, {"frequency_cm-1": 92, "symmetry": "T1", "relative_intensity": null, "raman_active": false, "kinetic_energy": "Se 79%, Tl 21%", "motion": "turns VSe₄ groups"}, {"frequency_cm-1": 99, "symmetry": "E", "relative_intensity": null, "raman_active": true, "kinetic_energy": "Se 100%", "motion": "bends VSe₄ groups"}, {"frequency_cm-1": 119, "symmetry": "T2", "relative_intensity": 0, "raman_active": true, "kinetic_energy": "Se 91%", "motion": "bends VSe₄ groups"}, {"frequency_cm-1": 236, "symmetry": "A1", "relative_intensity": null, "raman_active": true, "kinetic_energy": "Se 100%", "motion": "stretches V–Se symmetrically"}, {"frequency_cm-1": 376, "symmetry": "T2", "relative_intensity": 56, "raman_active": true, "kinetic_energy": "V 76%, Se 24%", "motion": "stretches V–Se antisymmetrically"}]}, "structure": {"cell": {"a": 7.729}, "sites": [["Tl", "6b", 0, 0.5, 0.5], ["V", "2a", 0, 0, 0], ["Se", "8c", 0.1703, 0.1703, 0.1703]], "relaxed_in": "r²SCAN+rVV10", "starting_structure": "a calculated one from the Materials Project"}, "measured": ["The measured highest Raman-active phonon that isn't an LO mode is 366 cm⁻¹, at 300 K, by Raman spectroscopy (quoted by Zeng et al., Physical Review B, 2021).", "A measured frequency includes anharmonicity, which a harmonic one leaves out, and a mode that the measurement doesn't see can lie higher."], "ground_state": {"method": "r²SCAN+rVV10", "program": "dft", "energy_above_hull_meV_per_atom": 0, "magnetic_order": "none"}, "notes_on_the_results": {"notes": ["The Born charges, as means over directions and each element's atoms, are 2.25 for Tl, 1.18 for V and −1.98 for Se. A line's dipole needn't follow from the mean Born charges, since their principal values run from 1.35 to 4.03 for Tl and from −3.35 to −1.29 for Se. A flat surface's strongest phonon polariton, at which the permittivity is −1, lies at 98 cm⁻¹."]}, "run_times": {"this_property": ["r²SCAN+rVV10 finite-difference Γ-point phonons with their ground state (8 atoms, 4×4×4 k-mesh): 24 s on 16 vCPUs (AMD EPYC).", "r²SCAN DFPT permittivity and Born charges with their ground state (8 atoms, 4×4×4 k-mesh, further k-points of its own for the field's response): 50 s on 4 vCPUs (AMD EPYC).", "Together these used 9.7 vCPU-minutes."]}}